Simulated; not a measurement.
{"fragment": "CH2NCH2", "formula": "C2H4N", "face": "δ-Ni₂Si(100)", "about": "Part of a network of reactions for the thermal atomic layer deposition of Ni2Si on itself. The slab was cut from the crystal at rev-vdW-DF2's lattice (a = 5.016, b = 3.715, c = 7.040 Å), and is 6.9 Å thick, with its lowest 44% of atoms held and Ni outermost. In rev-vdW-DF2 it had the lowest surface energy, by only 1 to 3%, of 57 endings of 9 low-index faces that aren't polar, each in its smallest cell, at chemical potentials midway between those of the film's equilibria with its two neighbouring solids. In rev-vdW-DF2's tests of this slab with Cl, CO and an adatom, a finer k-mesh than the energies' moved an energy of adsorption by up to 0.007 eV (0.5%), a wider cell (where the site was the same) by 0.009 eV (0.7%), and more held layers by 0.07 eV (5.0%), where the percentages are of those energies' mean size. The film is taken to be this form of the crystal, though it may grow in another, or be amorphous.", "method": "Plane-wave PAW DFT. rev-vdW-DF2 made the structures and vibrations, from starts that learned potentials proposed, and r²SCAN+rVV10, optB88-vdW and RPBE are single points on those structures. optB88-vdW is close kin to rev-vdW-DF2, so their agreement shows little, and RPBE has no dispersion, so it binds large fragments too weakly. A star marks what is adsorbed. Each fragment is alone in its cell on a clean face, where a film that grows is crowded and rough. Energies are electronic, with no zero-point energy unless they say so. The slab is Ni48Si24, with its lowest 32 atoms held, in a cell of 1.05 nm² by 22.5 Å, with a dipole correction. Its k-mesh is 2×2 shifted for structures and 3×3 for energies, which are extrapolated from a Gaussian smearing of 0.2 eV. Each energy had a search for lower electronic states. rev-vdW-DF2's also tested for a magnet, and the other methods have spin only where it found one. Free molecules and solids were relaxed in rev-vdW-DF2 too, in cells and meshes of their own, and each method has one cutoff for them and the slab. Atoms count as bonded within 1.22 times the sum of their covalent radii plus 0.1 Å, and hollows of different stacking aren't told apart. Wavenumbers are with the slab held still, so by the reduced mass the stretch of a bond to one of its atoms is too low, by up to about half where that atom is much the lighter.", "search": "The learned potential PET-MAD relaxed 112 starts, which were made by docking it at random sites. It then tried 64 changes to the lowest. Another learned potential relaxed 144 more starts. DFT relaxed 6 of the proposed structures. Its state came from none of those searches' starts, but from a second search or a saddle's descent.", "known_errors": ["Against 9 binding energies of H, O and small molecules on Ru, Rh and Ir, derived from measurements, the mean absolute error was 0.33 eV (29% of the mean size) in rev-vdW-DF2, 0.49 (43%) in r²SCAN+rVV10, 0.33 (29%) in optB88-vdW and 0.29 (25%) in RPBE. In rev-vdW-DF2, all of them were too strong. RPBE's error is mostly that of NH₃ and two alkanes, which it binds too weakly or not at all. In rev-vdW-DF2, 7 differences between them of over 0.2 eV (0.61 on average) were 25% off, and 100% had the right sign. So rev-vdW-DF2 missed our pass mark (0.2 eV and 25%, with differences under 50% off and 85% right in sign). Trends between faces are barely tested. No measured case had a halogen, a precursor or a large ligand, or was on Mo or a compound.", "A random 75 early fragments were searched again, about three times as hard and from another seed. In rev-vdW-DF2 that found a state over 0.1 eV lower (3% of a mean formation energy) in 6 of them, by at most 0.8 eV. The larger ones among them had had about 50 to 65 starts on PET-MAD, where later ones have 112."], "first_starts_that_became_something_else_on_PET-MAD": {"cyclo[CH2CH2N]*": 1}, "formation_energy_eV": {"reaction": "2 CH4(g) + NH3(g) → CH2NCH2* + 3.5 H2(g)", "rev-vdW-DF2": 2.2, "r²SCAN+rVV10": 2.49, "optB88-vdW": 2.19, "RPBE": 3.29, "range": "1.10 eV, 43% of their mean size (0.30 eV without RPBE)", "signs": "agree"}, "in_rev-vdW-DF2": {"bonded": "C to 1 Ni (×2); N to 1 Ni", "bonds_to_the_slab_Å": {"C1–Ni(s)": [2.07], "N4–Ni(s)": [1.92], "C5–Ni(s)": [2.1]}, "own_bonds_Å": {"C1–H2": 1.1, "C1–H3": 1.1, "C1–N4": 1.39, "N4–C5": 1.37, "C5–H6": 1.1, "C5–H7": 1.1}, "bader_charge_e": -0.35, "bader_charges_e": {"C1": 0.26, "H2": 0.03, "H3": 0.05, "N4": -1.07, "C5": 0.29, "H6": 0.03, "H7": 0.05}, "work_function_eV": {"clean": 4.95, "with_it": 4.61}, "d_band_centre_of_the_bonded_atoms_when_clean_eV": -1.43, "largest_move_of_a_slab_atom_Å": 0.49, "wavenumbers_cm-1": "105 163 206 297 330 396 537 572 663 784 908 1012 1082 1209 1287 1407 1434 2930 2938 3028 3033", "poses_and_their_eV_above_it_on_the_structures_mesh": [["C to 1 Ni (×2); N to 1 Ni", 0.0], ["N to 1 Ni; C to 1 Ni", 0.08], ["N to 1 Ni; C to 1 Ni", 0.11], ["N to 1 Ni; C to 1 Si", 0.18], ["C to 1 Si; N to 1 Ni; C to 1 Ni", 0.2], ["C to 1 Ni (×2); N to 1 Ni", 0.31]], "structure_Å": "C1 0.00 0.00 1.58; H2 1.05 -0.02 1.91; H3 -0.60 0.81 2.02; N4 -0.65 -1.22 1.55; C5 0.05 -2.38 1.76; H6 0.97 -2.27 2.37; H7 -0.58 -3.24 2.00; Ni(s) -0.15 0.75 -0.34; Ni(s) -1.89 -1.07 0.09; Ni(s) 0.68 -3.40 0.04"}, "run_times": ["a search for a fragment's poses with the learned potential PET-MAD (79 atoms): 508 s on 16 vCPUs (AMD EPYC).", "relaxations with a learned potential, and not DFT (79 atoms): 26 s on one shared H100.", "rev-vdW-DF2 relaxation of a slab, 7 runs (72 to 79 atoms): 23 to 194 s each on 16 vCPUs (AMD EPYC, Intel Xeon).", "rev-vdW-DF2 single point on a slab, with a search for lower electronic states, 4 runs (72 to 79 atoms): 21 to 659 s each on 16 vCPUs (AMD EPYC, Intel Xeon).", "r²SCAN+rVV10 single point on a slab, with a search for lower electronic states, 2 runs (72 to 79 atoms): 89 to 121 s each on 16 vCPUs (AMD EPYC).", "optB88-vdW single point on a slab, with a search for lower electronic states, 2 runs (72 to 79 atoms): 32 to 42 s each on 16 vCPUs (AMD EPYC).", "RPBE single point on a slab, with a search for lower electronic states, 2 runs (72 to 79 atoms): 26 to 119 s each on 16 vCPUs (AMD EPYC, Intel Xeon).", "rev-vdW-DF2 force constants of an adsorbate by finite differences in the DFT code, 2 runs (79 atoms): 376 to 839 s each on 16 vCPUs (AMD EPYC, Intel Xeon)."]}